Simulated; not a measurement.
{"formula": "FeRuIrAl", "space_group": "F-43m", "property": "orbital make-up of the electronic states", "method": {"name": "r²SCAN, with Löwdin's projections of the states", "program": "our DFT code", "known_error": "In our tests on 61 crystals, our DFT code and VASP agreed within 0.05 eV on a centre and 1 point on a share nine times in ten, but another choice of orbitals often changes a share by 10 to 60% of itself, and typically moves a centre by 0.1 eV, or by 0.3 for an early metal's d and 0.7 for a metal's p."}, "notes": ["Our DFT code projects the states on free atoms' orbitals, made orthogonal by Löwdin's method, and our own script averages over energy, so counts and shares are approximate.", "A shell's centre is the mean energy of the middle 80% of its filled states, over all its element's atoms, and its marks are the means around their 10% and 90% points. Its count includes its share of the bonds, so a formally empty shell has one too.", "Energies are from the Fermi level, and states are counted down to −12 eV, or −17 for Al 3p. A shell may have gaps between its marks, so its centre is a mean and needn't be a level. Weight in a distant band can pull a mark far out, and the centre too.", "Densities of states are of both spins, and are converged to about 5%, except beside narrow peaks and in dips. Those at the Fermi level are averaged over about 0.1 eV, so beside a steep edge they take in its tail.", "The rest of the states lies in shells that aren't named, such as most elements' outer s, or in no orbital, as between the atoms. Most metals' empty p shells aren't projected on, so their neighbours' counts and shares take in part of that weight.", "These states are calculated without spin–orbit coupling, which would split Ir 5d.", "The remaining notes are on the crystal's structure and ground state.", "r²SCAN puts the magnetic metals Cr, Fe and Co too low in energy beside many of their compounds, so one that has been made can seem unstable, most of all where that element is among its competing phases.", "r²SCAN can give a metal moments that are too large, or that the real one lacks, and can choose the wrong order."], "structure": {"cell": {"a": 5.971}, "sites": [["Fe", "4a", 0, 0, 0], ["Ru", "4c", 0.25, 0.25, 0.25], ["Ir", "4d", 0.75, 0.75, 0.75], ["Al", "4b", 0.5, 0.5, 0.5]], "relaxed_in": "r²SCAN", "starting_structure": "a calculated one from the Alexandria database"}, "values": {"filled_shells": {"Fe 3d": {"electrons_per_atom": 6.4, "centre_eV": -3.62, "lower_mark_eV": -5.5, "upper_mark_eV": -1.3}, "Ru 4d": {"electrons_per_atom": 7.6, "centre_eV": -2.35, "lower_mark_eV": -5.2, "upper_mark_eV": -0.5}, "Ir 5d": {"electrons_per_atom": 8.1, "centre_eV": -3.16, "lower_mark_eV": -5.4, "upper_mark_eV": -0.9}, "Al 3p": {"electrons_per_atom": 2.3, "centre_eV": -3.96, "lower_mark_eV": -6.8, "upper_mark_eV": -1.2}}, "states_at_the_fermi_level_per_eV_per_atom": 0.42, "mean_states_per_eV_per_atom_in_ranges_from_the_fermi_level": {"−1.5 to 0 eV": 0.89, "−0.3 to 0 eV": 0.68, "0 to 0.3 eV": 0.27, "0 to 1.5 eV": 0.48}, "shares_at_the_fermi_level_percent": {"Ru 4d": 48, "Ir 5d": 27, "Fe 3d": 13, "Al 3p": 5, "the rest": 7}, "states_at_the_fermi_level_per_eV_per_atom_of_its_element": {"Fe 3d": 0.22, "Ru 4d": 0.79, "Ir 5d": 0.45, "Al 3p": 0.085}}, "ground_state": {"method": "r²SCAN", "program": "our DFT code", "energy_above_hull_meV_per_atom": 8, "magnetic_order": "ferromagnetic"}, "notes_on_the_results": {"notes": ["Within 1.5 eV of the Fermi level the density of states, per eV and atom and averaged over about 0.1 eV, is highest (1.42) at the lower end of that range. Within 1.5 eV of the Fermi level it is lowest (0.14) at +0.60 eV."]}, "run_times": {"this_property": ["Our DFT code, r²SCAN single point with density of states (4 atoms, 10×10×10 k-mesh, 19×19×19 k-mesh for the density of states, spin-polarised): 27 s on 4 vCPUs (AMD EPYC)."]}}